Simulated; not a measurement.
{"what": "The passage of one Li atom through monolayer 1H-WSe₂ with no defect, at 4% biaxial tension.", "series": ["Metals through monolayer 1H-WSe₂ with no defect, at 4% biaxial tension (the metal changes)", "Li through monolayer 1H-WSe₂ with no defect, under biaxial tension (the strain changes)"], "method": "Plane-wave PAW DFT in our DFT code, with a smooth cutoff about 450 eV, Gaussian smearing of 0.01 eV, a dipole correction and a search for lower electronic states at each minimum and top. Structures, and every value that names no other method, are from r²SCAN+rVV10 on Γ alone, at its own lattice constant. The values of HSE06+rVV10, rev-vdW-DF2, RPBE are single points at those structures, and not their own minima or saddles. HSE06's rVV10 has our DFT code's own fitted damping. RPBE has no dispersion. Each value under energies includes the change that r²SCAN+rVV10 gave on a Γ-centred 3×3 k-mesh. The periodic cell is neutral, with one guest, and the sheet free-standing, with no substrate, metal film or field. Energies are static, with no zero-point or thermal terms, and with collinear spin and no spin–orbit coupling.", "search": "The learned potential PET-MAD-S 1.6 proposed the structures: it dropped the atom on up to ten spots of each face (or of one, where they're alike) and put it at 16 random places in the sheet, all within 2.6 Å of the cell's middle, and relaxed 5 ways through, of which 2 had their minima relaxed in DFT. The minima and tops given here were then relaxed in r²SCAN+rVV10, with every atom free and the cell fixed, the tops by a climbing elastic band. The atom was also dropped on any of the usual sites that those lacked in r²SCAN+rVV10 itself. The path is the lowest over all those hops, which may be joined through copies by symmetry. Hops that looked far lower than the highest weren't climbed. No path was tried on which the atom stays behind in place of one of the sheet's, so a lower route may exist.", "lab_check": "The barriers are unchecked, as we found no measured one for a metal's passage through a known opening. Against related measurements, mostly on supported sheets or bulk crystals, r²SCAN+rVV10 missed two of our marks. Taking a top under the free atom's energy plus 0.3 eV as passable, it gave 4 of 5 reported outcomes (3 of them inferred with DFT's help), but not the only one that was blocked, Au at bilayer silica. For K on graphene it gave a binding 46% (0.46 eV) stronger, and a height just over 7% lower, than those on graphite, against marks of 25% and 7%. It met our marks on 6 bond lengths in graphene's holes (1.2% off on average; 4 are EXAFS fits of N-doped carbon powders) and on adatoms' sites and magnetism (5 of 6 right, but not Co's site).", "known_errors": "The search can miss a lower path or minimum. A second one, with other random starts and twice the effort, moved 5 of 58 random cases' barriers by over 0.1 eV: one down by 0.4 eV (53%), and four up by 8 to 14%. Another learned potential led DFT to a barrier over 0.1 eV lower in 2 of 27 (by 4 to 5%), and to such a deeper minimum in 1 of 28 (by 7% of its binding). Cells about twice as large moved 10 barriers by 0.05 eV on average (1.5% of their mean, but 45% of the smallest), and their binding energies by up to 7%, though the cases that depend most on the k-mesh weren't among them. In 4 cases VASP, on the same structures, differed by up to 0.02 eV in the barrier (at most 8%) and up to 0.13 eV in the binding energy (29% of that one).", "definitions": "A minimum counts if the guest has pulled none of the sheet's atoms from its place, or else only where no other was found. A landing is the lowest such one that an atom dropped from that side relaxed into, which can lie within the sheet, or at which the proposed paths stopped at over 2.2 Å from the middle on that side, if the way from there has the same top. A barrier is the path's top over that landing, so it leaves out the energy to get away again afterwards. The binding energy is the free atom's and the empty sheet's, less that of the deepest minimum that counts, which needn't lie on the path. A height is over the sheet's middle plane, as that lies about the atom. The solid metal is bcc Li.", "empty_sheet": {"cell": "W27Se54", "unstrained_lattice_constant_A": 3.299, "faces_are_alike": true, "widest_straight_channel_radius_to_the_nuclei_A": 1.98, "cell_moment_muB": {"r²SCAN+rVV10": 0.0, "HSE06+rVV10": 0.0, "rev-vdW-DF2": 0.0, "RPBE": 0.0}, "highest_filled_and_lowest_empty_level_from_the_upper_vacuum_eV": {"r²SCAN+rVV10": [-5.41, -4.29], "HSE06+rVV10": [-5.66, -4.18]}}, "free_atom_moment_muB": {"r²SCAN+rVV10": 1.0, "HSE06+rVV10": 1.0, "rev-vdW-DF2": 1.0, "RPBE": 1.0}, "energies": {"barrier_from_above_eV": {"r²SCAN+rVV10": 2.45, "HSE06+rVV10": 2.24, "rev-vdW-DF2": 2.6, "RPBE": 2.46}, "binding_energy_eV": {"r²SCAN+rVV10": 1.82, "HSE06+rVV10": 1.85, "rev-vdW-DF2": 1.62, "RPBE": 1.28}, "top_over_the_free_atom_eV": {"r²SCAN+rVV10": 0.63, "HSE06+rVV10": 0.4, "rev-vdW-DF2": 0.98, "RPBE": 1.18}, "deepest_minimum_over_the_solid_metal_eV": {"r²SCAN+rVV10": -0.2}, "top_over_the_solid_metal_eV": {"r²SCAN+rVV10": 2.25}}, "agreement": {"barrier_from_above": "The 4 functionals span 0.36 eV (15% of r²SCAN+rVV10's value), and agree on the sign.", "binding_energy": "The 4 functionals span 0.57 eV (31% of r²SCAN+rVV10's value), and agree on the sign.", "top_over_the_free_atom": "The 4 functionals span 0.78 eV (124% of r²SCAN+rVV10's value), and agree on the sign."}, "rates": {"about": "log₁₀ of the passages a second of an atom at the upper landing, by Arrhenius's law with an assumed, and not calculated, attempt frequency of 10¹³ per second. It leaves out getting away on the far side, and the atom's leaving by easier ways.", "at_100_C": {"r²SCAN+rVV10": -20.1, "HSE06+rVV10": -17.3, "rev-vdW-DF2": -22.1, "RPBE": -20.2, "spread_in_decades": 4.9}, "at_400_C": {"r²SCAN+rVV10": -5.3, "HSE06+rVV10": -3.8, "rev-vdW-DF2": -6.5, "RPBE": -5.4, "spread_in_decades": 2.7}}, "landing_from_above": {"height_A": 3.07, "nearest_neighbours_A": {"Se": [2.5, 2.5, 2.5], "W": [3.06]}, "guest_hirshfeld_moment_muB": 0.0, "guest_bader_charge_e": 0.9, "largest_move_of_a_sheet_atom_A": 0.05, "cell_moment_muB": {"r²SCAN+rVV10": 1.0, "HSE06+rVV10": 1.0, "rev-vdW-DF2": 1.0, "RPBE": 1.0}, "about_the_moments": "On the finer k-mesh r²SCAN+rVV10 gives the cell 0.56 μB, so these moments, and the splitting of any levels, come partly from the coarser one.", "highest_filled_and_lowest_empty_level_from_the_upper_vacuum_eV": {"r²SCAN+rVV10": [-4.01, -3.91], "HSE06+rVV10": [-4.1, -3.83]}}, "top_of_the_path": {"height_A": 0.4, "nearest_neighbours_A": {"Se": [2.33, 2.37, 2.37], "W": [2.35, 2.35, 2.37]}, "guest_hirshfeld_moment_muB": 0.03, "guest_bader_charge_e": 0.81, "largest_move_of_a_sheet_atom_A": 0.35, "cell_moment_muB": {"r²SCAN+rVV10": 1.0, "HSE06+rVV10": 1.0, "rev-vdW-DF2": 1.0, "RPBE": 1.0}, "highest_filled_and_lowest_empty_level_from_the_upper_vacuum_eV": {"r²SCAN+rVV10": [-5.42, -4.46], "HSE06+rVV10": [-5.7, -4.29]}, "energy_of_bending_the_sheet_alone_eV": 1.91}, "path": {"about": "From above to below, in r²SCAN+rVV10, without the finer mesh. Energies count from the landing from above, and the images' include the smearing's entropy.", "steps": [{"minimum_eV": 0.0, "height_A": 3.07, "nearest_neighbours_A": {"Se": [2.5, 2.5, 2.5], "W": [3.06]}}, {"hop": "not climbed, as it looked far lower than the highest"}, {"minimum_eV": 0.17, "height_A": 3.15, "nearest_neighbours_A": {"Se": [2.53, 2.53, 2.53]}}, {"hop": "climbed", "top_eV": 2.53, "images_height_A": [3.15, 2.43, 1.7, 1.09, 0.4, 0.0], "images_eV": [0.17, 0.51, 1.35, 2.18, 2.53, 2.49], "images_cell_moment_muB": [1.0, 1.0, 1.0, 1.0, 1.0, 3.0]}, {"minimum_eV": 2.49, "height_A": 0.0, "nearest_neighbours_A": {"W": [2.35, 2.35, 2.35], "Se": [2.52, 2.52, 2.52, 2.52, 2.52, 2.52]}}, {"hop": "a copy of another by symmetry", "top_eV": 2.53, "images_height_A": [-0.0, -0.4, -1.09, -1.7, -2.43, -3.15], "images_eV": [2.49, 2.53, 2.18, 1.35, 0.51, 0.17], "images_cell_moment_muB": [3.0, 1.0, 1.0, 1.0, 1.0, 1.0]}, {"minimum_eV": 0.17, "height_A": -3.15, "nearest_neighbours_A": {"Se": [2.53, 2.53, 2.53]}}, {"hop": "not climbed, as it looked far lower than the highest"}, {"minimum_eV": 0.0, "height_A": -3.07, "nearest_neighbours_A": {"Se": [2.5, 2.5, 2.5], "W": [3.06]}}], "higher_paths_tops_eV": [2.76]}, "structures": {"about": "Cartesian positions in Å, from r²SCAN+rVV10, of the guest and of 24 of the sheet's atoms about its way.", "cell": [[15.44, 8.914, 0.0], [-15.44, 8.914, 0.0], [0.0, 0.0, 17.0]], "empty": ["W 3.43 1.98 0.00", "W 0.00 1.98 0.00", "Se 1.72 0.99 1.62", "Se 1.72 0.99 -1.62", "Se 0.00 3.96 1.62", "Se 0.00 3.96 -1.62", "W -3.43 -3.96 0.00", "Se -1.72 -4.95 1.62", "Se -1.72 -4.95 -1.62", "W 0.00 -3.96 0.00", "Se 1.72 -4.95 1.62", "Se 1.72 -4.95 -1.62", "W -1.72 -0.99 0.00", "Se 0.00 -1.98 1.62", "Se 0.00 -1.98 -1.62", "W 3.43 -3.96 0.00", "W 1.72 -0.99 0.00", "Se 3.43 -1.98 1.62", "Se 3.43 -1.98 -1.62", "Se -3.43 -1.98 1.62", "Se -3.43 -1.98 -1.62", "W -3.43 1.98 0.00", "Se -1.72 0.99 1.62", "Se -1.72 0.99 -1.62"], "landing_from_above": ["Li -1.72 -0.99 3.08", "W 3.44 1.99 0.00", "W 0.03 1.99 0.01", "Se 1.74 1.00 1.63", "Se 1.73 1.00 -1.62", "Se 0.01 3.98 1.62", "Se 0.01 3.96 -1.62", "W -3.43 -3.99 0.01", "Se -1.72 -4.98 1.63", "Se -1.72 -4.96 -1.62", "W -0.01 -3.99 0.01", "Se 1.72 -4.97 1.62", "Se 1.71 -4.96 -1.62", "W -1.72 -0.99 0.02", "Se 0.04 -2.00 1.62", "Se 0.00 -1.98 -1.59", "W 3.43 -3.96 0.00", "W 1.74 -0.97 0.01", "Se 3.45 -1.98 1.62", "Se 3.43 -1.98 -1.62", "Se -3.47 -2.00 1.62", "Se -3.43 -1.98 -1.59", "W -3.46 1.99 0.01", "Se -1.72 1.04 1.62", "Se -1.72 0.99 -1.59"], "top_of_the_path": ["Li 0.00 -0.03 0.44", "W 3.47 2.00 0.01", "W 0.00 2.30 0.03", "Se 1.77 1.02 1.63", "Se 1.70 0.98 -1.52", "Se 0.00 4.14 1.70", "Se 0.00 4.10 -1.69", "W -3.48 -3.98 0.00", "Se -1.74 -4.96 1.62", "Se -1.73 -4.94 -1.62", "W 0.00 -4.00 0.01", "Se 1.74 -4.96 1.62", "Se 1.73 -4.94 -1.62", "W -2.02 -1.15 0.03", "Se 0.00 -2.04 1.63", "Se 0.00 -1.94 -1.50", "W 3.48 -3.98 0.00", "W 2.02 -1.15 0.03", "Se 3.60 -2.07 1.71", "Se 3.57 -2.06 -1.69", "Se -3.60 -2.07 1.71", "Se -3.57 -2.06 -1.69", "W -3.47 2.00 0.01", "Se -1.77 1.02 1.63", "Se -1.70 0.98 -1.52"]}, "run_times": ["relaxation with r²SCAN+rVV10 in our DFT code (3 atoms): 8 s on 8 vCPUs (AMD EPYC).", "starting structures, relaxed by the learned potential PET-MAD-S 1.6 (81 atoms): 47 s on 4 vCPUs (AMD EPYC).", "r²SCAN+rVV10 relaxations in our DFT code, with searches for lower electronic states, 8 runs (81 to 82 atoms): 143 to 932 s each on 16 vCPUs (AMD EPYC, Intel Xeon).", "a search for resting places and paths, by the learned potential PET-MAD-S 1.6 (82 atoms): 1,050 s on 8 vCPUs (Intel Xeon).", "r²SCAN+rVV10 climbing elastic band in our DFT code, with a search for lower electronic states at its top, 2 runs (82 atoms): 1,198 to 4,790 s each on 16 vCPUs (AMD EPYC, Intel Xeon).", "single points in our DFT code, with searches for lower electronic states, by r²SCAN+rVV10, rev-vdW-DF2, RPBE, 4 runs (1 to 82 atoms): 48 to 2,582 s each on 16 vCPUs (AMD EPYC, Intel Xeon).", "HSE06+rVV10 single point in our DFT code, started from r²SCAN+rVV10's, with searches for lower electronic states, 2 runs (82 atoms): 51 to 91 s each on one H100.", "single points in our DFT code, with searches for lower electronic states, by r²SCAN+rVV10 (81 atoms): 540 s on 16 vCPUs (AMD EPYC).", "HSE06+rVV10 single point in our DFT code, started from r²SCAN+rVV10's, with searches for lower electronic states, 2 runs (1 to 81 atoms): 12 to 45 s each on one H200.", "r²SCAN+rVV10 relaxation of the solid metal in our DFT code (1 atoms): 15 s on 8 vCPUs (AMD EPYC)."]}